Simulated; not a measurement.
{"formula": "ThRu3B2", "space_group": "P6/mmm", "property": "electric field gradients and quadrupole couplings", "method": {"name": "r²SCAN", "program": "dft", "known_error": "In our tests on 74 crystals, 83 quadrupole couplings of various elements lay typically 10% from the measured ones, and within 25% four times in five, though small ones can be far off."}, "notes": ["The gradients are for atoms at rest. Vzz is the tensor's principal value of largest size. A coupling is the size of eQVzz/h, for the isotope's tabulated quadrupole moment Q (Stone, IAEA, INDC(NDS)-0833, 2021).", "Spin–orbit coupling is left out, which can move the gradients at and beside Th. In our tests it moved some heavy elements' by next to nothing, and Bi's in Bi₂Se₃ by over half.", "We haven't compared a gradient at Th with measurement, so the known error doesn't cover it."], "caution": "Some of these results are doubtful; see the notes after them.", "structure": {"cell": {"a": 5.515, "c": 3.075}, "sites": [["Th", "1a", 0, 0, 0], ["Ru", "3g", 0.5, 0, 0.5], ["B", "2c", "1/3", "2/3", 0]], "relaxed_in": "r²SCAN", "starting_structure": "a measured one from the Crystallography Open Database"}, "values": {"sites": {"Th": {"Vzz_1e21_V_per_m2": 91.8, "asymmetry": 0.0, "isotope": "229Th", "quadrupole_coupling_size_MHz": 6901, "highest_NQR_line_MHz": 2070}, "Ru": {"Vzz_1e21_V_per_m2": -7.36, "asymmetry": 0.22, "isotope": "101Ru", "quadrupole_coupling_size_MHz": 81.8, "highest_NQR_line_MHz": 24.3}, "B": {"Vzz_1e21_V_per_m2": -0.15, "asymmetry": 0.0, "Vzz_axis": "along c", "isotope": "11B", "quadrupole_coupling_size_MHz": 0.15, "highest_NQR_line_MHz": 0.075}}}, "ground_state": {"method": "r²SCAN", "program": "dft", "energy_above_hull_meV_per_atom": 18, "magnetic_order": "none"}, "notes_on_the_results": {"notes": ["By Löwdin's projections, B's p orbital along the axis of Vzz holds 0.84 electrons, and the two across it 0.83 each on average. These counts move charge from anions to cations, so they compare only between sites with like neighbours, and to about 0.03 electron. In our tests an imbalance of under 0.2 electron followed the gradient poorly.", "At Th and Ru, a coarser mesh of k-points may change the gradient by up to a quarter, or by 0.04 × 10²¹ V/m² where it is small."]}, "run_times": {"this_property": ["r²SCAN single point with electric field gradients, 2 runs (6 atoms): 16 s (3,024 k-points) and 25 s (6,075 k-points) on 4 vCPUs (AMD EPYC).", "r²SCAN single point (6 atoms, 1,296 k-points): 12 s on 4 vCPUs (AMD EPYC).", "Together these used 3.5 vCPU-minutes."]}}